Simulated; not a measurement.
{"formula": "RbKS", "space_group": "Pnma", "property": "spin–orbit splittings at the band edges", "method": {"name": "r²SCAN with spin–orbit coupling", "program": "dft", "known_error": "In our tests on 11 semiconductors with no atom heavier than tellurium, r²SCAN's split-off energies were typically 5% under the measured ones (in Carrier and Wei, arXiv:cond-mat/0403409), while its gaps are usually too narrow, and its spin splittings have had only one test against measurement (Sakano et al., arXiv:1205.3005)."}, "notes": ["The bands, and so the gap, were made self-consistent with spin–orbit coupling, with no atom moved.", "The crystal has an inversion, which with time reversal keeps every level twofold, so no band's spins are split.", "The remaining notes are on the crystal's structure and ground state.", "The gap in r²SCAN+rVV10 is typically 20 to 30% too narrow, by our tests."], "caution": "The crystal's structure or ground state is in some doubt; see the notes after the results.", "structure": {"cell": {"a": 8.135, "b": 4.977, "c": 9.38}, "sites": [["Rb", "4c", 0.0209, 0.25, 0.1821], ["K", "4c", 0.1502, 0.25, 0.576], ["S", "4c", 0.2635, 0.25, 0.8923]], "relaxed_in": "r²SCAN+rVV10", "starting_structure": "a calculated one from the Materials Project"}, "values": {"r²SCAN_gap_without_the_coupling_eV": 2.97, "r²SCAN_gap_with_the_coupling_eV": 2.97, "valence_top_at": "Γ", "conduction_bottom_at": "Γ", "valence_spin_splitting_meV": 0, "valence_spin_splitting_coefficient_α_eV_Å": 0, "conduction_spin_splitting_meV": 0, "conduction_spin_splitting_coefficient_α_eV_Å": 0}, "ground_state": {"method": "r²SCAN+rVV10", "program": "dft", "energy_above_hull_meV_per_atom": 0, "magnetic_order": "none"}, "notes_on_the_results": {"notes": ["Without the coupling, neither edge is a threefold level that lies clear of the other bands, so no split-off energy is given.", "The remaining notes are on the crystal's structure and ground state.", "Learned potentials relaxed some other structures of this formula and put them higher, and DFT didn't calculate them, so one may still be lower."]}, "run_times": {"this_property": ["r²SCAN single point, 2 runs (12 atoms): 12 s (24 k-points) and 26 s (108 k-points) on 4 vCPUs (AMD EPYC).", "r²SCAN single point with band energies (12 atoms, 24 k-points, bands at 54 k-points): 8 s on 16 vCPUs (AMD EPYC).", "r²SCAN single point with band energies (12 atoms, 24 k-points, bands at 4 k-points): 13 s on 4 vCPUs (AMD EPYC).", "r²SCAN+SOC single point with band energies (12 atoms, 24 k-points, with a search for the band edges over many further k-points): 11 s on 16 vCPUs (AMD EPYC).", "Together these used 8.5 vCPU-minutes."]}}